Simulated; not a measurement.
{"formula": "Y6Rh2AuTe3", "space_group": "C2/m", "property": "relaxed structure and formation energy", "method": {"name": "r²SCAN+rVV10", "program": "dft", "known_error": "On compounds with a large volume per atom in our tests, it missed measured formation enthalpies by 0.06 eV per atom and volumes by 1.7% on average. Its competing phases and elements may have used any of our builds. Put on one zero, their energies agreed within 0.13 meV per atom in nine of ten, but about one magnetic run in fifty ended in another state."}, "notes": ["A learned potential took the relaxation's first steps, and DFT finished it. No distortion of lower symmetry was looked for, except any that an order of spins or orbitals brings, so the crystal may be unstable against one.", "The values with spin–orbit coupling rest on a further run, with no atom moved. All the others leave it out.", "The hull is built from a list of measured and predicted phases of these elements, in the same method. Most of those were relaxed by a learned potential and then loosely by DFT, which in a few left the potential's cell as it was.", "In our tests the cohesive energies of 22 transition metals missed by 0.4 eV per atom on average, and a compound carries its elements' errors in proportion.", "The states at the Fermi level are averaged over about 0.1 eV.", "A label such as Y1 counts that element's sites, in the structure's order.", "Our list of phases has no other structure of this formula, so none was compared."], "values": {"formation_energy_eV_per_atom": -1.17, "energy_above_hull_meV_per_atom": 81, "cohesive_energy_eV_per_atom": 5.26, "band_gap_eV": 0.0, "states_at_fermi_level_per_eV_per_atom": 0.48, "unenhanced_sommerfeld_coefficient_mJ_per_K2_per_mol_of_atoms": 1.12, "density_g_per_cm3": 6.84, "volume_Å3_per_atom": 26.68, "magnetic_order": "none", "formation_energy_with_spin_orbit_eV_per_atom": -1.172, "band_gap_with_spin_orbit_eV": 0.0, "states_at_fermi_level_with_spin_orbit_per_eV_per_atom": 0.46, "dimensions_of_bonding": 3, "is_polar": false, "nearest_neighbours_Å": {"Y–Rh": 2.78, "Y–Au": 2.93, "Y–Te": 3.09}, "neighbours": {"Y1": "2 Rh at 2.78 Å, 1 Au at 2.93 Å, 3 Te (1 at 3.09 and 2 at 3.19 Å) and 1 Y at 3.69 Å", "Y2": "2 Rh at 2.78 and 2.79 Å, 1 Au at 2.95 Å and 3 Te (1 at 3.11 and 2 at 3.21 Å)", "Rh": "6 Y (4 at 2.78 and 2 at 2.79 Å) [octahedron, angles 83 to 93°]", "Au": "6 Y (2 at 2.93 and 4 at 2.95 Å) [octahedron, angles 84 to 96°]", "Te1": "6 Y (2 at 3.09 and 4 at 3.21 Å) [TeY₆ octahedron, angles 80 to 100°]", "Te2": "6 Y (2 at 3.11, 2 at 3.19 and 2 at 3.21 Å) [TeY₆ octahedron, angles 79 to 103°]"}, "lowest_mixture_of_other_formulas": [{"formula": "Y6AuTe5", "space_group": "C2/m", "share_of_atoms": 0.6, "formation_energy_eV_per_atom": -1.502, "structure_is_from": "Alexandria"}, {"formula": "YRh", "space_group": "Pm-3m", "share_of_atoms": 0.333, "formation_energy_eV_per_atom": -0.863, "structure_is_from": "the Materials Project"}, {"formula": "YAu", "space_group": "Cmcm", "share_of_atoms": 0.067, "formation_energy_eV_per_atom": -0.939, "structure_is_from": "the Materials Project"}], "energy_above_that_mixture_meV_per_atom": 81}, "structure": {"cell": {"a": 7.168, "b": 12.381, "c": 7.596, "beta": 108.2}, "sites": [["Y", "4i", 0.2818, 0, 0.7917], ["Y", "8j", 0.247, 0.1754, 0.2134], ["Rh", "4g", 0, 0.332, 0], ["Au", "2a", 0, 0, 0], ["Te", "2d", 0, 0.5, 0.5], ["Te", "4h", 0, 0.161, 0.5]], "relaxed_in": "r²SCAN+rVV10", "before_relaxation": {"source": "a calculated one from the Alexandria database", "space_group": "C2/m", "cell": {"a": 7.223, "b": 12.484, "c": 7.67, "beta": 108.2}, "sites": [["Y", "4i", 0.2829, 0, 0.7908], ["Y", "8j", 0.2483, 0.1761, 0.2148], ["Rh", "4g", 0, 0.3318, 0], ["Au", "2a", 0, 0, 0], ["Te", "2d", 0, 0.5, 0.5], ["Te", "4h", 0, 0.1605, 0.5]]}}, "notes_on_the_results": {"notes": ["Through its 3 Te, each Y shares edges with 3 Y, and corners with 9 Y (Y–Te–Y 79 to 180°). That count leaves out Rh and Au.", "The formation energy is relative to hcp Y (ferromagnetic in r²SCAN+rVV10, unlike the real metal; the moments lower that metal by about 40 meV per Y atom), fcc Rh, fcc Au and trigonal Te.", "No lower state came from starting with parallel or opposed spins."]}, "run_times": {"relaxation_and_ground_state": ["The learned potential PET-MAD, first guess at the structure, which DFT may not use (12 atoms): 17 s on 4 vCPUs (AMD EPYC).", "r²SCAN+rVV10 single point, 2 runs (12 atoms): 25 s (96 k-points, light settings) and 62 s (30 k-points, spin-polarised) on 4 vCPUs (Intel Xeon).", "r²SCAN+rVV10 single point, 10 runs: from 6 s (12 atoms, 144 k-points, light settings) to 72 s (24 atoms, 72 k-points, spin-polarised, light settings) on 16 vCPUs, summing to 3.3 min.", "r²SCAN+rVV10 relaxation (12 atoms, 135 k-points, 5 steps): 19 s on 16 vCPUs (Intel Xeon).", "r²SCAN+rVV10 single point with band energies (12 atoms, 160 k-points, bands at 241 k-points): 15 s on 16 vCPUs (AMD EPYC).", "r²SCAN+rVV10 single point with density of states (12 atoms, 63 k-points, 504-point k-mesh for the density of states): 10 s on 16 vCPUs (AMD EPYC).", "r²SCAN+rVV10+SOC single point with density of states (12 atoms, 63 k-points, 504-point k-mesh for the density of states): 64 s on 16 vCPUs (Intel Xeon).", "Together these used 89 vCPU-minutes."]}}